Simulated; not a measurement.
{"formula": "LiFe(CO3)(SO4)", "space_group": "P2_1", "property": "refractive index and optical absorption", "method": {"name": "r²SCAN+U by independent particles, moved to HSE06's gap, without excitons, local fields, phonons or spin–orbit coupling", "program": "dft", "known_error": "We have no test on magnets, and in our tests on 54 other crystals with direct gaps over 1.2 eV, it missed the refractive index measured below the gap by 3% on average."}, "notes": ["In a magnet one shift for all transitions is crude, and those within an ion's own shell, which colour many such crystals, are missing.", "The onsets share the error of HSE06's gap. In our tests on 44 magnetic insulators of 3d metals, HSE06 missed the measured gap, mostly an edge of absorption, by 0.7 eV on average, and was usually too wide.", "The remaining notes are on the crystal's structure and ground state.", "In our tests on oxides, the gap in r²SCAN with a U missed measured ones by 0.5 eV on average, and was about as often too wide as too narrow.", "r²SCAN+U can choose the wrong magnetic order, or give one to a crystal that really has none."], "values": {"refractive_index_at_long_wavelengths": 1.6, "electronic_permittivity": 2.55, "refractive_index_at_589_nm": 1.63, "refractive_index_at_589_nm_by_polarisation": {"along b": 1.58, "nearly perpendicular to the bc plane": 1.59, "at 5° from c": 1.73}, "birefringence_at_long_wavelengths": 0.131, "birefringence_at_589_nm": 0.152, "abbe_number": 21, "onset_of_direct_absorption_at_1_per_μm_eV": 3.71, "onset_above_band_gap_eV": 0.39, "onset_of_direct_absorption_at_10_per_μm_eV": 4.5, "direct_absorption_at_589_nm_per_μm": 0, "efficiency_of_an_ideal_solar_cell_0.5_μm_thick_by_direct_absorption_percent": 1.0}, "structure": {"cell": {"a": 5.287, "b": 6.369, "c": 9.453, "beta": 92.51}, "sites": [["Li", "2a", 0.2429, 0, 0.1135], ["Fe", "2a", 0.2824, 0.6245, 0.6503], ["C", "2a", 0.2319, 0.6762, 0.9025], ["S", "2a", 0.2278, 0.1258, 0.561], ["O", "2a", 0.0468, 0.6282, 0.4783], ["O", "2a", 0.0441, 0.6354, 0.81], ["O", "2a", 0.2011, 0.7403, 0.0232], ["O", "2a", 0.2909, 0.9413, 0.6482], ["O", "2a", 0.2932, 0.3108, 0.6487], ["O", "2a", 0.3687, 0.1252, 0.4298], ["O", "2a", 0.4515, 0.6457, 0.8467]], "relaxed_in": "r²SCAN+U (U = 2.5 eV on Fe)", "starting_structure": "a calculated one from the Alexandria database"}, "ground_state": {"method": "r²SCAN+U", "program": "dft", "energy_above_hull_meV_per_atom": 64, "magnetic_order": "antiferromagnetic"}, "notes_on_the_results": {"notes": ["Every transition is moved up by 1.14 eV, which makes the least direct gap 3.33 eV, as in HSE06. That is also its band gap.", "The transition across r²SCAN+U's least direct gap is forbidden or nearly so: its Kane energy 2|p|²/m is under 0.01 eV. No transition at that point up to 3.0 eV higher has a mean Kane energy of 1 eV.", "Direct absorption that is under 1 per μm, but can still matter in a thick piece, begins at the least direct gap of 3.33 eV.", "Some polarisation reaches 1 per μm at 3.35 eV, and each has done so by 3.73 eV. But they don't all reach it at once until 4.25 eV.", "Up to 10 eV, the mean ε₂, smoothed by 0.1 eV, has 6 peaks, of which the lowest in energy and the most prominent are 0.31 at 3.8 eV, 3.8 at 4.6 eV, 1.1 at 7.0 eV and 3.1 at 9.3 eV."]}, "run_times": {"this_property": ["HSE06 single point with band energies (44 atoms, 18 k-points, bands at 8 k-points, spin-polarised): 3.8 min on 32 vCPUs (Intel Xeon).", "r²SCAN+U single point with independent-particle optics (44 atoms, 60 k-points, 296 bands, k·p interpolation between the k-points, spin-polarised): 2.9 min on 16 vCPUs (AMD EPYC).", "r²SCAN+U single point with independent-particle optics (44 atoms, 60 k-points, 1 k-point for the optics, 83 empty bands, spin-polarised): 63 s on 16 vCPUs (AMD EPYC).", "Together these used 3.1 vCPU-hours."]}}